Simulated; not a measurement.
{"material": "amorphous B₀.₈Sc₀.₂O₁.₅ on GaAs", "family": "amorphous insulators on silicon, germanium and other cubic channels", "design": {"channel": "GaAs", "host": "B", "guest": "Sc", "share": 0.2, "nitrogen": 0}, "what": "one cell of amorphous B₀.₈Sc₀.₂O₁.₅", "formula": "Sc10B40O75", "method": "Quenched from the melt with the learned potential PET-MAD, which also gave the vibrations, and relaxed with its cell in r²SCAN (our DFT code). The gap with vibrations is from one snapshot, so its difference from the gap at rest is noisy. A gap is at Γ. It passes over one filled level for every 20 anions, and up to as many empty ones that are spread over fewer than ten atoms. The optical permittivity is from r²SCAN in VASP.", "check_against_measurements": {"summary": "This method failed its check, against internal photoemission from one group on 12 channels and photoemission from seven groups on silicon. Between channels, a change in the insulator's conduction edge over the channel's valence edge was 0.68 eV off (root mean square), where 0.5 was allowed and predicting no change gives 0.70. A change of insulator was 0.69 eV off for electrons, against 0.64, and 0.87 for holes, against 0.92. Without silica, both were about twice as far off as predicting no change. Against internal photoemission, the conduction edges of insulators other than silica lay 0.5 eV too low on silicon, on average, and 0.5 eV too high on germanium. Barriers for holes were 0.7 eV too high on average, and Al₂O₃'s and HfO₂'s on silicon 0.9 to 2.3 eV too high. Nine of the alloy channels weren't compared, SiGe among them. The channel's gap, which the barrier for electrons subtracts, is unchecked, as are the density, the permittivity and the bonds.", "properties": {}}, "caveats": ["By our own rule, a cell is partly crystallised if its cations' strongest Bragg peak is over half a perfect crystal's. Glassy ones have 0.15 to 0.4 of it, and some lie between.", "The hybrid's gaps of these glasses can miss those of real films by about 2 eV either way. Silica's is 9.9 eV against a measured 8.9 (Afanas'ev and Stesmans, 2000)."], "quench_ps": 14.7, "partly_crystallised": false, "density_g_cm3": 1.995, "optical_permittivity_zz": 2.345, "gap_ev": {"r2scan": 5.249, "hse06": 6.706, "dielectric_dependent_pbe0": 9.197, "dielectric_dependent_pbe0_with_vibrations": 8.874}, "cations": {"B": {"anions_around": 3.075, "median_bond_angstrom": 1.373}, "Sc": {"anions_around": 5.8, "median_bond_angstrom": 2.148}}, "largest_force_left_ev_angstrom": 0.07, "structure_from_learned_potential": {"lattice_angstrom": [[12.019, 0.0, 0.0], [0.0, 12.019, 0.0], [0.0, 0.0, 12.019]], "sites_fractional": [["B", 0.8528, 0.309, 0.0589], ["O", 0.3011, 0.2433, 0.414], ["O", 0.675, 0.8894, 0.4303], ["O", 0.4765, 0.2749, 0.3306], ["B", 0.093, 0.534, 0.031], ["O", 0.9257, 0.7799, 0.7119], ["O", 0.0977, 0.1202, 0.6753], ["B", 0.9577, 0.8673, 0.0085], ["O", 0.8011, 0.0152, 0.5077], ["Sc", 0.1647, 0.9868, 0.9949], ["B", 0.3619, 0.6213, 0.6941], ["O", 0.2481, 0.8748, 0.4296], ["O", 0.6381, 0.3367, 0.2347], ["B", 0.0401, 0.5281, 0.6239], ["O", 0.135, 0.5553, 0.6852], ["B", 0.5339, 0.0496, 0.7731], ["O", 0.0862, 0.3955, 0.3525], ["O", 0.3394, 0.1615, 0.2405], ["O", 0.0647, 0.8489, 0.0628], ["O", 0.4107, 0.8364, 0.1659], ["O", 0.4529, 0.4114, 0.0146], ["B", 0.8768, 0.8872, 0.2043], ["O", 0.5779, 0.7092, 0.5886], ["Sc", 0.3631, 0.7946, 0.3087], ["O", 0.1483, 0.7716, 0.8057], ["B", 0.484, 0.3062, 0.0433], ["O", 0.9442, 0.9643, 0.6385], ["O", 0.1141, 0.5075, 0.1297], ["B", 0.1215, 0.4577, 0.4445], ["O", 0.1631, 0.9718, 0.813], ["B", 0.9916, 0.2731, 0.9207], ["B", 0.5757, 0.252, 0.2796], ["O", 0.4317, 0.048, 0.7312], ["B", 0.4098, 0.1488, 0.1492], ["B", 0.6892, 0.9125, 0.32], ["O", 0.8465, 0.6321, 0.8385], ["B", 0.2468, 0.1889, 0.4995], ["B", 0.0581, 0.155, 0.577], ["O", 0.745, 0.0615, 0.8605], ["O", 0.5964, 0.2841, 0.05], ["B", 0.5698, 0.0521, 0.2234], ["B", 0.3789, 0.8471, 0.0582], ["B", 0.5584, 0.6851, 0.6978], ["O", 0.2642, 0.8826, 0.6803], ["O", 0.55, 0.0344, 0.8862], ["B", 0.3965, 0.4837, 0.0843], ["O", 0.8016, 0.828, 0.5733], ["B", 0.0808, 0.8825, 0.1753], ["O", 0.3026, 0.6958, 0.6337], ["B", 0.6395, 0.6894, 0.8903], ["O", 0.406, 0.2265, 0.0667], ["O", 0.4308, 0.8392, 0.5852], ["O", 0.556, 0.6369, 0.9414], ["O", 0.7238, 0.7405, 0.9472], ["Sc", 0.8468, 0.0717, 0.0129], ["O", 0.2943, 0.215, 0.6122], ["B", 0.2514, 0.2767, 0.6977], ["O", 0.4827, 0.0628, 0.1513], ["B", 0.6688, 0.3334, 0.1244], ["O", 0.7929, 0.8901, 0.2774], ["O", 0.6843, 0.0409, 0.0392], ["O", 0.8711, 0.9073, 0.0921], ["B", 0.1709, 0.7098, 0.2592], ["O", 0.4234, 0.7748, 0.9786], ["B", 0.18, 0.2251, 0.8881], ["O", 0.7665, 0.3786, 0.0875], ["B", 0.3338, 0.8057, 0.6293], ["B", 0.8762, 0.0542, 0.588], ["O", 0.8499, 0.3666, 0.4396], ["O", 0.6047, 0.9492, 0.2554], ["O", 0.7776, 0.5366, 0.5409], ["O", 0.1188, 0.0064, 0.3728], ["O", 0.981, 0.8653, 0.2477], ["O", 0.6152, 0.1448, 0.2731], ["O", 0.3261, 0.5168, 0.7159], ["O", 0.1845, 0.1446, 0.9629], ["O", 0.0274, 0.1579, 0.2825], ["O", 0.1029, 0.0057, 0.1745], ["O", 0.97, 0.9634, 0.9352], ["O", 0.042, 0.4666, 0.5295], ["O", 0.0972, 0.3034, 0.8847], ["Sc", 0.0715, 0.8209, 0.3955], ["B", 0.924, 0.8458, 0.6134], ["O", 0.9249, 0.7658, 0.9519], ["Sc", 0.2787, 0.0603, 0.6963], ["B", 0.2215, 0.4822, 0.693], ["B", 0.373, 0.2251, 0.3295], ["O", 0.8266, 0.1038, 0.6911], ["O", 0.2621, 0.0621, 0.5027], ["O", 0.3057, 0.9251, 0.0222], ["Sc", 0.9898, 0.2698, 0.3956], ["Sc", 0.2195, 0.4946, 0.2677], ["O", 0.1727, 0.8223, 0.2256], ["O", 0.1246, 0.2134, 0.5018], ["O", 0.345, 0.4483, 0.177], ["O", 0.4788, 0.7469, 0.4161], ["O", 0.4617, 0.6494, 0.7405], ["O", 0.2213, 0.5039, 0.4385], ["O", 0.0853, 0.6714, 0.3194], ["O", 0.8576, 0.2048, 0.1005], ["O", 0.3963, 0.5951, 0.0539], ["B", 0.4581, 0.668, 0.9932], ["B", 0.8162, 0.4529, 0.4902], ["O", 0.1979, 0.373, 0.6819], ["O", 0.9512, 0.1426, 0.5383], ["Sc", 0.9903, 0.042, 0.7867], ["O", 0.6487, 0.6918, 0.7703], ["B", 0.4973, 0.764, 0.5226], ["O", 0.9955, 0.8084, 0.5277], ["B", 0.2163, 0.9832, 0.4332], ["B", 0.8302, 0.7137, 0.9147], ["B", 0.7595, 0.9099, 0.5051], ["B", 0.1871, 0.8662, 0.7705], ["O", 0.2725, 0.6593, 0.2583], ["O", 0.9485, 0.1721, 0.8898], ["O", 0.6271, 0.0683, 0.7045], ["O", 0.9492, 0.5693, 0.6717], ["O", 0.2597, 0.2229, 0.7994], ["B", 0.6517, 0.0434, 0.935], ["O", 0.9327, 0.3468, 0.9846], ["Sc", 0.0198, 0.6665, 0.8074], ["O", 0.0756, 0.5653, 0.9328], ["B", 0.0838, 0.0642, 0.2739], ["B", 0.7315, 0.0788, 0.7469], ["Sc", 0.8091, 0.664, 0.6681]]}, "structure_after_r2scan": {"lattice_angstrom": [[12.36, -0.159, 0.183], [-0.159, 12.08, 0.007], [0.183, 0.007, 11.613]], "sites_fractional": [["B", 0.8688, 0.2203, 0.1309], ["O", 0.2835, 0.2443, 0.3826], ["O", 0.6668, 0.8854, 0.424], ["O", 0.4789, 0.2519, 0.3897], ["B", 0.1113, 0.5333, 0.9993], ["O", 0.9104, 0.7986, 0.7156], ["O", 0.0848, 0.1113, 0.652], ["B", 0.9502, 0.8496, 0.9937], ["O", 0.7881, 0.0197, 0.4924], ["Sc", 0.178, 0.9891, 0.9952], ["B", 0.3617, 0.6269, 0.6912], ["O", 0.238, 0.8835, 0.4236], ["O", 0.67, 0.2569, 0.345], ["B", 0.0415, 0.551, 0.5921], ["O", 0.1314, 0.573, 0.66], ["B", 0.5128, 0.0735, 0.7393], ["O", 0.0767, 0.3944, 0.3286], ["O", 0.3886, 0.1803, 0.227], ["O", 0.0576, 0.8541, 0.0444], ["O", 0.3995, 0.87, 0.181], ["O", 0.5522, 0.4662, 0.1079], ["B", 0.8731, 0.8666, 0.1983], ["O", 0.5716, 0.721, 0.5783], ["Sc", 0.3455, 0.7897, 0.31], ["O", 0.1419, 0.7835, 0.7933], ["B", 0.579, 0.3592, 0.1227], ["O", 0.8945, 0.9897, 0.6562], ["O", 0.1436, 0.505, 0.0962], ["B", 0.1133, 0.452, 0.4242], ["O", 0.1569, 0.9811, 0.8095], ["B", 0.9775, 0.2353, 0.9516], ["B", 0.5733, 0.1996, 0.3616], ["O", 0.411, 0.0886, 0.7105], ["B", 0.478, 0.1786, 0.1535], ["B", 0.6924, 0.8929, 0.3093], ["O", 0.8523, 0.6172, 0.8155], ["B", 0.2289, 0.2012, 0.4802], ["B", 0.045, 0.1533, 0.5546], ["O", 0.7184, 0.0726, 0.8241], ["O", 0.6821, 0.3388, 0.1586], ["B", 0.577, 0.0341, 0.2377], ["B", 0.3859, 0.8648, 0.0651], ["B", 0.5572, 0.6842, 0.6882], ["O", 0.2698, 0.8976, 0.6786], ["O", 0.5339, 0.0038, 0.8303], ["B", 0.4529, 0.5117, 0.1348], ["O", 0.7957, 0.8351, 0.5653], ["B", 0.0732, 0.879, 0.1633], ["O", 0.3102, 0.7113, 0.6406], ["B", 0.6442, 0.6856, 0.8812], ["O", 0.5092, 0.2738, 0.097], ["O", 0.4345, 0.8547, 0.5809], ["O", 0.5557, 0.6484, 0.9385], ["O", 0.7344, 0.7188, 0.9375], ["Sc", 0.811, 0.0221, 0.9824], ["O", 0.2688, 0.2374, 0.595], ["B", 0.2249, 0.2916, 0.6878], ["O", 0.5378, 0.0851, 0.1424], ["B", 0.7283, 0.2903, 0.2495], ["O", 0.7932, 0.8548, 0.2789], ["O", 0.6651, 0.952, 0.9696], ["O", 0.8621, 0.8762, 0.0828], ["B", 0.1533, 0.7078, 0.2631], ["O", 0.4431, 0.7902, 0.9978], ["B", 0.1609, 0.2248, 0.8901], ["O", 0.8409, 0.2755, 0.2376], ["B", 0.3403, 0.821, 0.6313], ["B", 0.8505, 0.076, 0.5777], ["O", 0.8472, 0.3692, 0.4515], ["O", 0.6289, 0.9365, 0.2281], ["O", 0.7664, 0.5319, 0.5562], ["O", 0.1152, 0.0126, 0.3644], ["O", 0.9765, 0.8671, 0.24], ["O", 0.571, 0.0877, 0.3418], ["O", 0.3118, 0.5261, 0.7072], ["O", 0.1829, 0.1482, 0.9673], ["O", 0.0234, 0.1534, 0.2625], ["O", 0.1068, 0.001, 0.1634], ["O", 0.9411, 0.9359, 0.9103], ["O", 0.0371, 0.4708, 0.5118], ["O", 0.069, 0.2857, 0.8976], ["Sc", 0.0609, 0.8362, 0.397], ["B", 0.9044, 0.8712, 0.6193], ["O", 0.9296, 0.7389, 0.9456], ["Sc", 0.263, 0.0785, 0.6798], ["B", 0.2086, 0.4968, 0.6809], ["B", 0.3833, 0.2258, 0.3352], ["O", 0.7894, 0.1514, 0.6485], ["O", 0.2532, 0.0742, 0.4906], ["O", 0.3155, 0.9304, 0.0111], ["Sc", 0.9699, 0.2723, 0.3698], ["Sc", 0.2286, 0.4849, 0.2497], ["O", 0.1576, 0.8144, 0.2127], ["O", 0.1113, 0.2165, 0.479], ["O", 0.3751, 0.4562, 0.1959], ["O", 0.4645, 0.7505, 0.4098], ["O", 0.464, 0.6385, 0.7317], ["O", 0.2156, 0.4903, 0.4222], ["O", 0.0732, 0.6811, 0.3392], ["O", 0.8165, 0.1248, 0.1117], ["O", 0.4374, 0.6208, 0.102], ["B", 0.4803, 0.6876, 0.0165], ["B", 0.8079, 0.4502, 0.5043], ["O", 0.1766, 0.3892, 0.6833], ["O", 0.941, 0.1441, 0.5183], ["Sc", 0.9914, 0.036, 0.7828], ["O", 0.6484, 0.6884, 0.7579], ["B", 0.4929, 0.7747, 0.5157], ["O", 0.99, 0.8617, 0.5362], ["B", 0.2098, 0.9915, 0.4241], ["B", 0.8365, 0.6921, 0.9015], ["B", 0.751, 0.9134, 0.4958], ["B", 0.1859, 0.8784, 0.7637], ["O", 0.2507, 0.6562, 0.2551], ["O", 0.9292, 0.148, 0.8973], ["O", 0.5991, 0.1264, 0.6804], ["O", 0.9606, 0.617, 0.6212], ["O", 0.2293, 0.2313, 0.7892], ["B", 0.6331, 0.0049, 0.8779], ["O", 0.941, 0.2748, 0.0564], ["Sc", 0.0184, 0.6775, 0.7843], ["O", 0.0814, 0.5636, 0.9019], ["B", 0.0812, 0.064, 0.2613], ["B", 0.7035, 0.1191, 0.715], ["Sc", 0.8089, 0.6738, 0.6542]]}, "run_times": ["r²SCAN and HSE06 on the channel's crystal in our DFT code (8 atoms): 46 s on 16 vCPUs (Intel Xeon).", "melt, quench and vibrations of the glass with PET-MAD, 6 runs (125 atoms): 2,431 to 2,560 s each on 4 vCPUs (AMD EPYC).", "r²SCAN relaxation of the glass in our DFT code, 6 runs (125 atoms): 290 to 943 s each on 16 vCPUs (AMD EPYC).", "levels of the glass in our DFT code, once with HSE06 and twice with dielectric-dependent PBE0, 6 runs (125 atoms): 259 to 428 s each on 16 vCPUs (AMD EPYC, Intel Xeon).", "melt and quench of the insulator on the channel with PET-MAD, 10 runs (260 atoms): 1,146 to 5,089 s each on 16 vCPUs (AMD EPYC).", "r²SCAN relaxation of the stack in our DFT code, 10 runs (260 atoms): 197 to 626 s each on 16 vCPUs (AMD EPYC, Intel Xeon)."]}